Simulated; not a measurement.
{"formula": "RaCu3O4", "space_group": "Cmmm", "property": "refractive index and optical absorption", "method": {"name": "r²SCAN by independent particles, moved to HSE06's gap, without excitons, local fields, phonons or spin–orbit coupling", "program": "dft", "known_error": "We have no test on magnets, and in our tests on 54 other crystals with direct gaps over 1.2 eV, it missed the refractive index measured below the gap by 3% on average."}, "notes": ["The onsets share the error of HSE06's gap. In our tests on nine magnetic oxides of copper, HSE06's gap was always wider than the measured one, by 1.4 eV on average.", "The remaining notes are on the crystal's structure and ground state.", "Nearly all the compounds of Ra from which the hull is built are copies of like elements' compounds, so a missing competing phase is likelier than usual.", "r²SCAN can choose the wrong magnetic order, or give one to a crystal that really has none."], "caution": "Some of these results are doubtful; see the notes after them.", "values": {"refractive_index_at_long_wavelengths": 2.21, "electronic_permittivity": 4.87, "refractive_index_at_589_nm": 2.39, "refractive_index_at_589_nm_by_polarisation": {"along a": 2.68, "along b": 2.57, "along c": 1.82}, "birefringence_at_long_wavelengths": 0.623, "birefringence_at_589_nm": 0.865, "abbe_number": 6.9, "onset_of_direct_absorption_at_1_per_μm_eV": 2.97, "onset_above_band_gap_eV": 0.19, "onset_of_direct_absorption_at_10_per_μm_eV": 2.98, "direct_absorption_at_589_nm_per_μm": 0, "efficiency_of_an_ideal_solar_cell_0.5_μm_thick_by_direct_absorption_percent": 4.6}, "structure": {"cell": {"a": 5.529, "b": 10.987, "c": 4.164}, "sites": [["Ra", "2a", 0, 0, 0], ["Cu", "2c", 0.5, 0, 0.5], ["Cu", "4j", 0, 0.2469, 0.5], ["O", "8q", 0.2409, 0.3713, 0.5]], "relaxed_in": "r²SCAN", "starting_structure": "a guess, made by putting other elements into another crystal's structure, with its cell estimated from like compounds, by learned potentials and a fit to DFT's volumes"}, "ground_state": {"method": "r²SCAN", "program": "dft", "energy_above_hull_meV_per_atom": 1, "magnetic_order": "antiferromagnetic", "kind_of_order_is_decided_in_this_method": false}, "notes_on_the_results": {"notes": ["Every transition is moved up by 2.15 eV, which makes the least direct gap 2.97 eV, as in HSE06. The band gap in HSE06 is 2.78 eV, and without phonons nothing is absorbed between the two.", "The transition across r²SCAN's least direct gap is weak: its Kane energy 2|p|²/m is 0.41 eV, as a mean over polarisations (1.2 along a, 0.00 along b and 0.01 along c). No transition at that point up to 3.0 eV higher has a mean Kane energy of 1 eV. But absorption is strong just above that gap, so the transition across the least direct gap doesn't describe the edge.", "Some polarisation reaches 1 per μm at 2.97 eV, and at 3.73 eV all of them do, a spread of 0.76 eV. By axis, it is first reached at 2.97 eV along a, 3.10 eV along b and 3.73 eV along c.", "Up to 10 eV, the mean ε₂, smoothed by 0.1 eV, has peaks of 2.7 at 3.1 eV, 11 at 3.8 eV and 3.1 at 7.4 eV.", "Sunlight (AM1.5G) offers 3.3 mA/cm² above the band gap of 2.78 eV, of which a film 500 nm thick on a mirror, with no reflection at its front, absorbs 2.0 by direct transitions. With only the radiative loss of a perfect absorber with that gap, a film's efficiency would be 4.6%. That is as uncertain as the absorption near the edge.", "The shift exceeds the gap that it corrects, so the strength of the absorption near the edge is uncertain. Where that absorption is strong, the index is uncertain too, even at long wavelengths. In a magnet one shift for all transitions is crude, and those within an ion's own shell, which colour many such crystals, are missing.", "The remaining notes are on the crystal's structure and ground state.", "The magnetic order is undecided, since the lowest states are too close to rank with confidence.", "The gap depends on the order: in r²SCAN and on the same k-points, another state, with a net moment of 1.0 μB per formula unit, has a gap that is 0.16 eV narrower.", "Without a U, the gap in r²SCAN of a compound with moments on an open d shell can be several times too narrow."]}, "run_times": {"this_property": ["HSE06 single point (16 atoms, 32 k-points, spin-polarised): 51 s on 16 vCPUs (Intel Xeon).", "r²SCAN single point with independent-particle optics, 2 runs (16 atoms, 180 k-points, spin-polarised): 35 s (1 k-point for the optics, 32 empty bands) and 19 min (63 empty bands, k·p interpolation between the k-points) on 16 vCPUs (Intel Xeon).", "Together these used 5.4 vCPU-hours."]}}